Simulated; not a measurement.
{"formula": "Ba6RhSb2", "space_group": "P-62m", "property": "orbital make-up of the electronic states", "method": {"name": "r²SCAN+rVV10, with Löwdin's projections of the states", "program": "our DFT code", "known_error": "In our tests on 61 crystals, our DFT code and VASP agreed within 0.05 eV on a centre and 1 point on a share nine times in ten, but another choice of orbitals often changes a share by 10 to 60% of itself, and typically moves a centre by 0.1 eV, or by 0.3 for an early metal's d and 0.7 for a metal's p."}, "notes": ["Our DFT code projects the states on free atoms' orbitals, made orthogonal by Löwdin's method, and our own script averages over energy, so counts and shares are approximate.", "The values leave out spin–orbit coupling."], "caution": "Some of these results are doubtful; see the notes after them.", "values": {"filled_shells": null, "shares_at_the_fermi_level_percent": null}, "structure": {"cell": {"a": 9.025, "c": 4.896}, "sites": [["Ba", "3f", 0.4176, 0, 0], ["Ba", "3g", 0.7647, 0, 0.5], ["Rh", "1a", 0, 0, 0], ["Sb", "2d", "1/3", "2/3", 0.5]], "relaxed_in": "r²SCAN+rVV10", "starting_structure": "a calculated one from the Alexandria database"}, "ground_state": {"method": "r²SCAN+rVV10", "program": "our DFT code", "energy_above_hull_meV_per_atom": 77, "magnetic_order": "antiferromagnetic"}, "notes_on_the_results": {"notes": ["A run for this analysis departs from the ground state's: a moment differs by 0.16 μB. So one of the two isn't converged, or they are in different states. For that reason its figures, which follow, don't count as the crystal's values. Filled states per atom, of the shells that this analysis covers, with their centre, and in brackets their mean energies around the 10% and the 90% mark: Ba 5p, 6.0 electrons at −14.49 eV (−14.97 to −14.07); Rh 4d, 9.0 electrons at −1.85 eV (−2.20 to −1.64); Sb 5s, 1.8 electrons at −9.04 eV (−9.32 to −8.71); Sb 5p, 4.9 electrons at −2.29 eV (−2.97 to −1.67). Energies are from the Fermi level, and states are counted down to −12 eV, or −17 for Ba 5p, Sb 5s and Sb 5p. A shell may have gaps between its marks, and a little weight in a distant band can pull either one far out.", "A run for this analysis departs from the ground state's: a moment differs by 0.16 μB. So one of the two isn't converged, or they are in different states. For that reason its figures, which follow, don't count as the crystal's values. States at the Fermi level, per eV and per atom of each element: Ba 5d 0.940, Rh 4d 0.303, Sb 5s 0.014 and Sb 5p 0.093. So the states there are 78% Ba 5d, 4% Rh 4d, 3% Sb 5p and 14% in other orbitals. The d shell of Ba is wide enough to take in part of its neighbours' states, so its share can be too high. All the states, of both spins, per eV and atom: 0.799 at the Fermi level. Below it they average 0.572 over 0.3 eV and 0.246 over 1.5 eV, and above it 1.017 and 1.183. Within 1.5 eV of the Fermi level, and averaged over about 0.1 eV, that density is highest (1.62) at +1.10 eV. Unaveraged, it is under 0.002, as in a gap or a very light band, from about −1.22 to −0.82 eV.", "The remaining notes are on the crystal's structure and ground state.", "Only some starts reach its moments, and DFT often gives such a metal moments that the real one lacks, so this one's may not be real."]}, "run_times": {"this_property": ["Our DFT code, r²SCAN+rVV10 single point with density of states, 8 runs (18 atoms, 567-point k-mesh for the density of states, spin-polarised): from 1.9 min (100 k-points) to 3.6 min (294 k-points) on 16 vCPUs (AMD EPYC), summing to 22 min.", "Of these, the runs added for the analysis of the shells (methods run: r²SCAN+rVV10) used 2.9 vCPU-hours.", "Of these, the runs added for the analysis of the Fermi level (methods run: r²SCAN+rVV10) used 3.0 vCPU-hours.", "A calculation may also rest on runs that weren't added for it."]}}